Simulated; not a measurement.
{"formula": "C8H10I2", "space_group": "C2/c", "property": "band gap", "method": {"name": "HSE06, without phonons or spin–orbit coupling, but for the values that name the coupling", "program": "dft", "known_error": "In our tests on crystals of molecules or rare-gas atoms, HSE06's gap was 2 to 4.6 eV narrower than our G₀W₀'s and 3.8 narrower than one measured band gap, though 0.3 above one edge of absorption."}, "notes": ["The change that spin–orbit coupling makes to the gap is from HSE06 made self-consistent with it.", "Coordinates of k are in the reciprocal axes of the conventional cell."], "structure": {"cell": {"a": 12.774, "b": 8.838, "c": 10.704, "beta": 126.41}, "sites": [["C", "8f", 0.0168, 0.1605, 0.195], ["C", "8f", 0.0196, 0.4422, 0.1954], ["C", "8f", 0.0299, 0.3, 0.4063], ["C", "8f", 0.0926, 0.0614, 0.1897], ["H", "8f", 0.0024, 0.2965, 0.0196], ["H", "8f", 0.019, 0.4575, 0.8786], ["H", "8f", 0.1169, 0.0721, 0.1088], ["H", "8f", 0.1259, 0.4471, 0.2629], ["H", "8f", 0.1368, 0.3012, 0.4826], ["I", "8f", 0.1835, 0.1262, 0.8352]], "relaxed_in": "r²SCAN+rVV10", "starting_structure": "a measured one from the Crystallography Open Database"}, "values": {"band_gap_eV": 4.37, "gap_type": "indirect", "valence_top_at": "zone-boundary point k = (0.5, 0.5, −0.5)", "conduction_bottom_at": "zone-boundary point k = (1, 0, 0)", "least_direct_gap_eV": 4.41, "least_direct_gap_at": "zone-boundary point k = (1, 0, 0)", "band_gap_with_spin_orbit_eV": 4.3, "least_direct_gap_with_spin_orbit_eV": 4.36}, "ground_state": {"method": "r²SCAN+rVV10", "program": "dft", "energy_above_hull_meV_per_atom": 180, "band_gap_eV": 3.57, "band_gap_with_spin_orbit_eV": 3.51, "magnetic_order": "none"}, "notes_on_the_results": {"notes": ["The remaining notes are on the crystal's structure and ground state.", "Its volume ends 8% smaller than in the measured structure from which it began. The calculation leaves out thermal and zero-point expansion."]}, "run_times": {"this_property": ["HSE06 single point with band energies, 2 runs (40 atoms): 22 s (16 k-points, bands at 5 k-points) and 43 s (12 k-points, bands at 1 k-point) on 16 vCPUs.", "HSE06+SOC single point with band energies (40 atoms, 12 k-points, bands at 1 k-point): 2.2 min on 32 vCPUs (Intel Xeon).", "Together these used 89 vCPU-minutes."]}}